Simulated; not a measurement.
{"formula": "BaSr3Ni", "space_group": "Pmn2_1", "property": "electric field gradients and quadrupole couplings", "method": {"name": "r²SCAN+rVV10", "program": "our DFT code", "known_error": "These runs use our DFT code's usual PAW data, as the ground state did."}, "notes": ["The gradients are for atoms at rest. Vzz is the tensor's principal value of largest size. A coupling is the size of eQVzz/h, for the isotope's tabulated quadrupole moment Q (Stone, IAEA, INDC(NDS)-0833, 2021). A site's number counts its element's sites in the structure's order.", "The gradients are those of the magnetic state, whose order, uneven filling of the orbitals or slight distortion can give a site a gradient or an asymmetry that the structure's symmetry forbids. Where it makes a site's atoms differ, the largest is given. An NQR line leaves out the hyperfine field of that order, which would split it."], "caution": "Some of these results are doubtful; see the notes after them.", "structure": {"cell": {"a": 8.553, "b": 7.414, "c": 7.104}, "sites": [["Ba", "2a", 0, 0.1733, 0], ["Sr", "2a", 0, 0.8175, 0.4784], ["Sr", "4b", 0.2496, 0.3419, 0.4877], ["Ni", "2a", 0, 0.4976, 0.2352]], "relaxed_in": "r²SCAN+rVV10", "starting_structure": "a calculated one from the Alexandria database"}, "values": {"sites": {"Ba": {"Vzz_1e21_V_per_m2": -2.79, "asymmetry": 0.25, "Vzz_axis": "at 17° to its shortest bond (to Ni)", "isotope": "137Ba", "quadrupole_coupling_size_MHz": 15.9, "highest_NQR_line_MHz": 8.03}, "Sr1": {"Vzz_1e21_V_per_m2": -3.59, "asymmetry": 0.21, "isotope": "87Sr", "quadrupole_coupling_size_MHz": 26.5, "highest_NQR_line_MHz": 4.4}, "Sr2": {"Vzz_1e21_V_per_m2": -5.33, "asymmetry": 0.16, "isotope": "87Sr", "quadrupole_coupling_size_MHz": 39.3, "highest_NQR_line_MHz": 6.53}, "Ni": {"Vzz_1e21_V_per_m2": 2.45, "asymmetry": 0.09, "isotope": "61Ni", "quadrupole_coupling_size_MHz": 9.61, "highest_NQR_line_MHz": 4.81}}}, "ground_state": {"method": "r²SCAN+rVV10", "program": "our DFT code", "energy_above_hull_meV_per_atom": null, "magnetic_order": "ferromagnetic"}, "notes_on_the_results": {"notes": ["The gradient at Ni is less sure than the known error says. In our repeats of gradients over 0.3 × 10²¹ V/m² that passed our other checks, our DFT code's and VASP's sizes differed by over a quarter at 17 of 48 sites of Ni, against 4% of the sites of most other elements.", "At Sr1, Sr2 and Ni, a coarser mesh of k-points may change the gradient by up to a quarter, or by 0.04 × 10²¹ V/m² where it is small.", "The remaining notes are on the crystal's structure and ground state.", "DFT often gives a metal weak moments that the real one lacks, so this one's may not be real."]}, "run_times": {"this_property": ["Our DFT code, r²SCAN+rVV10 single point with electric field gradients (10 atoms, 896 k-points, spin-polarised): 9.1 min on 16 vCPUs (Intel Xeon).", "Our DFT code, r²SCAN+rVV10 single point with electric field gradients on a coarser k-mesh as a check (10 atoms, 420 k-points, spin-polarised): 4.6 min on 16 vCPUs (Intel Xeon).", "Together these used 3.7 vCPU-hours."]}}